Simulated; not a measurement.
{"formula": "MgO", "space_group": "Fm-3m", "property": "the elastic constants, and the bulk, shear and Young's moduli", "method": {"name": "small strains, starting from the crystal as relaxed in rVV10", "program": "VASP 6.6.1", "run_in": "rVV10", "as_run": ["VASP strained the relaxed crystal, in rVV10."], "in_general": "The cell is strained slightly along each independent direction, its atoms are relaxed, and the elastic constants are read from the stresses, in the ground state's own method and magnetic order. The moduli are Hill's means for a dense polycrystal at 0 K. They say how a perfect crystal gives at first, and nothing of when it yields or breaks. Our DFT code, VASP or ABINIT gives the forces and stresses, and our own scripts fit the constants to them. Outside our DFT code they also relax the atoms, and they correct VASP's stress for its cutoff."}, "notes": ["VASP strained the relaxed crystal, in rVV10."], "values": {"bulk_modulus_in_GPa": 153, "shear_modulus_in_GPa": 120, "Young's_modulus_in_GPa": 285}, "structure": {"cell": {"a": 4.254}, "sites": [["Mg", "4a", 0, 0, 0], ["O", "4b", 0.5, 0.5, 0.5]], "relaxed_in": "rVV10", "starting_structure": "a measured one from the Crystallography Open Database"}, "notes_on_the_results": {"notes": ["Elastic constants in GPa (atoms relaxed under strains of about 1%): C₁₁ = 275, C₁₂ = 91.5, C₄₄ = 144.", "A polycrystal, by Hill's mean: bulk modulus 153 GPa, shear modulus 120 GPa, Young's modulus 285 GPa, Poisson's ratio 0.19."]}, "run_times": {"this_calculation": ["The learned potential PET-OMat, finite-difference Hessian to precondition DFT's relaxation, 2 runs (2 atoms): 1 s each on 4 vCPUs (AMD EPYC).", "VASP, rVV10 relaxation in a fixed cell for the elastic constants, 2 runs (2 atoms, 10×10×10 k-mesh, 1 step): 15 to 22 s each on 16 vCPUs.", "Together these used 10 vCPU-minutes."]}}